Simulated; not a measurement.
{"formula": "Ga3AlAs4", "space_group": "P-43m", "property": "a dopant's or impurity's charge states, levels and formation energy", "of": {"defect": "Sb on Al's site"}, "series": ["Guests on Al's site in Ga3AlAs4 (P-43m)", "Sb on Al's site in different crystals"], "results": {"r²SCAN": {"method": {"name": "r²SCAN supercell at one k-point, searched from several starting structures in PBEsol, corrected for its size, and set against HSE06's band edges, with the energies of the states that are stable or nearly so from a larger supercell of 96 atoms at four k-points", "program": "VASP 6.6.1 for the supercells and the alignment of the band edges, and our DFT code for the host's permittivities, gap in HSE06 and competing phases, with our own scripts for the search, the relaxations and the size correction", "known_error": "As it's run here, against 16 measured levels of s and p elements on a site (12 in Si or Ge), this method was 0.09 eV off on average, or 7% of the gap (34% at worst), where guessing mid-gap is 31% off. That passed our mark. It gave no value for 2 more. The tests of the method as it's run here weren't blind: the calculation, and our rules for which values count, were refined after results on those cases had been seen, though nothing was fitted to them. Formation energies were checked only for 8 interstitial 3d metals in Si, and were 0.43 eV (16%) from measured ones on average, and mostly too low.", "formation_energies": "They are VASP's, all raised by 0.01 eV, which is our DFT code's difference from it on single points at a charge of +1, each with its own elements. That is because VASP's PAW files here are lighter."}, "values": {"host_band_gap_in_HSE06_eV": 1.67, "stable_charges": [2, 1, 0], "transition_levels": [{"charges": "+2/+1", "above_valence_band_eV": 0.8, "below_conduction_band_eV": 0.87}, {"charges": "+1/0", "above_valence_band_eV": 1.26, "below_conduction_band_eV": 0.41}], "formation_energy_with_fermi_level_at_valence_band_top_eV": {"+2": 0.01, "+1": 0.81, "0": 2.07, "-1": 3.92, "-2": 5.78}, "formation_energy_with_fermi_level_in_mid_gap_eV": 1.65, "growth_for_these_energies": {"favours_the_defect": "most", "chemical_potentials_from_elements_at_0_K_eV": {"Sb": 0.0, "Al": -1.25}, "in_equilibrium_with": ["elemental As", "elemental Sb", "solid AlAs from the Materials Project"]}, "unpaired_electrons": {"+2": 0, "+1": 1, "0": 0}, "capture_of_a_carrier": {"check_of_the_relaxation_energy": {"method": "r²SCAN in VASP, on its own structures, corrected for each cell's size", "in_the_first_supercell_at_one_k_point_eV": 0.18, "in_96_atoms_with_four_k_points_eV": 0.19}, "charge_before": 2, "captures": "electron", "zero_phonon_line_eV": 0.87, "relaxation_energy_eV": 0.18, "mean_phonon_energy_meV": 24, "huang_rhys_factor": 7.4, "classical_barrier_to_nonradiative_capture_eV": 0.66, "emission_peak_if_radiative_eV": 0.69, "emission_width_at_300_K_eV": 0.24}}, "bader_charges": {"method": "Bader's partition of r²SCAN's density in our DFT code, on VASP's structures and spins, in units of e. They are usually much smaller than formal charges.", "by_the_cell's_charge": {"+2": {"guest": 0.59, "atom_that_it_replaces": 2.1, "nearest_neighbours": [{"element": "As", "count": 4, "mean_charge": -0.57, "in_the_perfect_crystal": -1.1}]}, "+1": {"guest": 0.59, "atom_that_it_replaces": 2.1, "nearest_neighbours": [{"element": "As", "count": 4, "mean_charge": -0.66, "in_the_perfect_crystal": -1.1}]}, "0": {"guest": 0.59, "atom_that_it_replaces": 2.1, "nearest_neighbours": [{"element": "As", "count": 4, "mean_charge": -0.74, "in_the_perfect_crystal": -1.1}]}}}, "second_code": {"method": "Our DFT code repeated the stable states in r²SCAN as single points on VASP's structures and spins, with its own PAW files and its own energies of the elements. It then searched each for a lower electronic state, with the spin free and the atoms held. The structures, the band edges, any change in a larger supercell and any hydrogen-like estimate are taken from the first calculation, so those aren't checked.", "levels_above_valence_band": {"(+2/+1)": {"VASP_eV": 0.8, "dft_eV": 0.82, "difference_as_percent_of_the_gap": 1.1}, "(+1/0)": {"VASP_eV": 1.26, "dft_eV": 1.27, "difference_as_percent_of_the_gap": 0.6}}, "formation_energy_from_the_elements_in_mid_gap": {"VASP_eV": 2.89, "dft_eV": 2.9, "difference_as_percent": 0.5}, "search_by_charge": {"+2": "It found no state more than 0.05 eV lower.", "+1": "It found no state more than 0.05 eV lower.", "0": "It found no state more than 0.05 eV lower."}}, "g0w0": {"method": "Our DFT code ran G₀W₀ from r²SCAN, without spin–orbit coupling, on the host's own cell, with a k-mesh of 3×3×3, and on the defect's closed shells, with the supercell's 48 sites and one k-point. A closed shell's quasiparticle gives the level with the atoms held, and our own code corrects that for the cell's size, taking its charge as a point. VASP's energy of the relaxation that follows is added where an electron leaves, and subtracted where one arrives. A level that takes several electrons at once is the mean of its steps. These levels weren't converged in the cell's size or checked against measurements, and a d or f level can depend strongly on the functional from which G₀W₀ starts.", "host's_gap_eV": 1.77, "levels": {"(+2/+1)": {"r²SCAN's_level_as_percent_of_HSE06's_gap": 48, "G₀W₀'s_level_above_its_valence_band_eV": 0.94, "as_percent_of_its_gap": 53, "steps": [{"from_charge": 2, "to_charge": 1, "G₀W₀'s_level_with_the_atoms_held_eV": 1.16, "r²SCAN's_relaxation_energy_eV": 0.18, "change_in_a_larger_supercell_eV": -0.03}]}, "(+1/0)": {"r²SCAN's_level_as_percent_of_HSE06's_gap": 75, "G₀W₀'s_level_above_its_valence_band_eV": 1.35, "as_percent_of_its_gap": 76, "steps": [{"from_charge": 0, "to_charge": 1, "G₀W₀'s_level_with_the_atoms_held_eV": 1.23, "r²SCAN's_relaxation_energy_eV": 0.11, "change_in_a_larger_supercell_eV": 0.01}]}}}}, "HSE06": {"method": {"name": "HSE06 supercell at one k-point, with the atoms relaxed from where r²SCAN left them after a search in PBEsol, and corrected for its size, with r²SCAN's changes of energy in a larger supercell of 96 atoms at four k-points", "program": "Our DFT code, after the semilocal runs in VASP 6.6.1, with our own scripts for the search, the relaxations and the size correction", "known_error": "As it's run here, against 18 measured levels of s and p elements on a site (13 in Si or Ge), this method was 0.08 eV off on average, or 9% of the gap (36% at worst), and mostly too high, where guessing mid-gap is 32% off. That passed our mark. The tests of the method as it's run here weren't blind: the calculation, and our rules for which values count, were refined after results on those cases had been seen, though nothing was fitted to them."}, "values": {"host_band_gap_eV": 1.67, "stable_charges": [2, 1, 0], "transition_levels": [{"charges": "+2/+1", "above_valence_band_eV": 0.92, "below_conduction_band_eV": 0.75}, {"charges": "+1/0", "above_valence_band_eV": 1.32, "below_conduction_band_eV": 0.35}], "capture_of_a_carrier": {"check_of_the_relaxation_energy": {"method": "r²SCAN in VASP, on its own structures, corrected for each cell's size", "in_the_first_supercell_at_one_k_point_eV": 0.16, "in_96_atoms_with_four_k_points_eV": 0.18}, "charge_before": 1, "captures": "hole", "zero_phonon_line_eV": 0.92, "relaxation_energy_eV": 0.2, "mean_phonon_energy_meV": 24, "huang_rhys_factor": 8.5, "classical_barrier_to_nonradiative_capture_eV": 0.63, "emission_peak_if_radiative_eV": 0.72, "emission_width_at_300_K_eV": 0.25}}}, "DD-RSH-CAM": {"method": {"name": "DD-RSH-CAM supercell at one k-point, with the atoms relaxed from where r²SCAN left them after a search in PBEsol, and corrected for its size, with r²SCAN's changes of energy in a larger supercell of 96 atoms at four k-points", "program": "Our DFT code, after the semilocal runs in VASP 6.6.1, with our own scripts for the search, the relaxations and the size correction", "known_error": "As it's run here, against 16 measured levels of s and p elements on a site (13 in Si or Ge), this method was 0.10 eV off on average, or 10% of the gap (42% at worst), and mostly too high, where guessing mid-gap is 31% off. That passed our mark. It gave no value for 2 more. The tests of the method as it's run here weren't blind: the calculation, and our rules for which values count, were refined after results on those cases had been seen, though nothing was fitted to them."}, "values": {"host_band_gap_eV": 1.89, "stable_charges": [2, 1, 0, -1], "transition_levels": [{"charges": "+2/+1", "above_valence_band_eV": 0.97, "below_conduction_band_eV": 0.92}, {"charges": "+1/0", "above_valence_band_eV": 1.35, "below_conduction_band_eV": 0.54}, {"charges": "0/-1", "above_valence_band_eV": 1.82, "below_conduction_band_eV": 0.07}], "capture_of_a_carrier": {"check_of_the_relaxation_energy": {"method": "r²SCAN in VASP, on its own structures, corrected for each cell's size", "in_the_first_supercell_at_one_k_point_eV": 0.16, "in_96_atoms_with_four_k_points_eV": 0.18}, "charge_before": 1, "captures": "hole", "zero_phonon_line_eV": 0.97, "relaxation_energy_eV": 0.2, "mean_phonon_energy_meV": 25, "huang_rhys_factor": 8.0, "classical_barrier_to_nonradiative_capture_eV": 0.75, "emission_peak_if_radiative_eV": 0.77, "emission_width_at_300_K_eV": 0.25}}}}, "agreement": "The functionals r²SCAN, HSE06 and DD-RSH-CAM agree that this defect can turn positive (a donor level), but not on whether it can also turn negative (an acceptor level): in r²SCAN and HSE06 it is stable at a charge of +2, +1 and 0; in DD-RSH-CAM at +2, +1, 0 and −1. A level counts here however deep it is, and needn't dope the crystal. Of the levels that can be compared, (+1/0) differs most: r²SCAN, HSE06 and DD-RSH-CAM put it 75%, 79% and 71% of the way up their gaps, and differ by 8% of the gap. These results aren't independent: the hybrids start from r²SCAN's structures and spins, or from each other's, and try no other charge, and r²SCAN takes HSE06's band edges.", "formation_energy_from_the_elements_in_mid_gap": {"about": "The guest comes from its element at 0 K, and any atom that it replaces returns to its own, so no compound limits their chemical potentials. The Fermi level is in the middle of HSE06's gap, and each method has its own lowest charge there. The elements have r²SCAN's structures and magnetic orders in each method, but for weak moments and moves worth under 0.05 eV, and any change that r²SCAN found in a larger supercell is added in each. Unless it's noted otherwise, the r²SCAN and rev-vdW-DF2 values are VASP's, shifted by our DFT code's difference from it on single points in r²SCAN. The HSE06 value comes from the same code and supercells as its levels, with no dispersion forces. The rev-vdW-DF2 value comes from single points in VASP on r²SCAN's structures and spins, at each charge within 0.5 eV of the lowest in r²SCAN. HSE06's and rev-vdW-DF2's formation energies haven't been checked against measurements. The charge in mid-gap is +1 in r²SCAN, +2 in HSE06, +1 in rev-vdW-DF2.", "r²SCAN": {"program": "VASP, shifted towards our DFT code", "charge": 1, "energy_eV": 2.9}, "HSE06": {"program": "our DFT code", "charge": 2, "energy_eV": 2.85, "by_charge_with_fermi_level_at_valence_band_top_eV": {"+2": 1.18, "+1": 2.1, "0": 3.42}}, "rev-vdW-DF2": {"program": "VASP, shifted towards our DFT code", "charge": 1, "energy_eV": 2.78}, "agreement": {"on_the_sign": "they agree", "spread_eV": 0.12, "spread_as_percent_of_the_mean_size": 4}}, "explaining_quantities": {"about": "These are for the first supercell, and the charges that came out stable, except those whose energy is only an estimate. Each functional relaxes from the last one's structure, and stops once it's predicted to gain under 8 meV more (16 in r²SCAN, after its first step), so distances may be a few hundredths of an Å off its own minimum, or still the last one's. One k-point can split bonds that should be equal, by as much as 6% for a soft centre in a narrow gap, and so a splitting of that size doesn't show a real distortion. A guest's move off its site may be false too. Orbitals are Kohn–Sham ones at the supercell's one k-point, which misses the band edges, and count from that functional's own valence-band top with no correction for the cell's charge, so they aren't transition levels. The nearest atoms needn't all be bonded.", "host_band_edges_on_r²SCAN's_structure_with_the_mean_potentials_aligned": {"r²SCAN": {"valence_band_top_eV": 0.0, "conduction_band_bottom_eV": 1.28}, "HSE06": {"valence_band_top_eV": -0.18, "conduction_band_bottom_eV": 1.49}}, "host_static_permittivity_in_r²SCAN_principal_values": [12.6, 12.6, 12.6], "r²SCAN": {"moments_and_shares": "within VASP's atomic spheres", "nearest_atoms_of_the_replaced_atom_Å": {"As": [2.45, 2.45, 2.45, 2.45]}, "by_charge": {"+2": {"no_atom_moved_in_this_functional": true, "nearest_atoms_Å": {"As": [2.61, 2.61, 2.61, 2.61]}, "guest_off_its_site_Å": 0.0, "largest_move_of_a_host_atom_Å": 0.16, "the_cell's_moment_μB": 0, "highest_filled_orbital": {"eV": -0.77, "percent_on_the_guest": 0}, "lowest_empty_orbital": {"eV": 1.1, "percent_on_the_guest": 21}}, "+1": {"no_atom_moved_in_this_functional": true, "nearest_atoms_Å": {"As": [2.68, 2.68, 2.68, 2.69]}, "guest_off_its_site_Å": 0.01, "largest_move_of_a_host_atom_Å": 0.24, "the_cell's_moment_μB": 1, "moment_on_the_guest_μB": 0.08, "highest_filled_orbital": {"eV": 0.9, "percent_on_the_guest": 20}, "lowest_empty_orbital": {"eV": 1.29, "percent_on_the_guest": 20}}, "0": {"no_atom_moved_in_this_functional": true, "nearest_atoms_Å": {"As": [2.71, 2.74, 2.74, 2.75]}, "guest_off_its_site_Å": 0.08, "largest_move_of_a_host_atom_Å": 0.34, "the_cell's_moment_μB": 0, "highest_filled_orbital": {"eV": 1.11, "percent_on_the_guest": 19}, "lowest_empty_orbital": {"eV": 1.8, "percent_on_the_guest": 9}}}}, "HSE06": {"moments_and_shares": "Hirshfeld's and Voronoi's, in our DFT code", "nearest_atoms_of_the_replaced_atom_Å": {"As": [2.45, 2.45, 2.45, 2.45]}, "by_charge": {"+2": {"nearest_atoms_Å": {"As": [2.59, 2.59, 2.59, 2.59]}, "guest_off_its_site_Å": 0.0, "largest_move_of_a_host_atom_Å": 0.14, "the_cell's_moment_μB": 0, "highest_filled_orbital": {"eV": -0.81, "percent_on_the_guest": 0}, "lowest_empty_orbital": {"eV": 1.58, "percent_on_the_guest": 13}}, "+1": {"no_atom_moved_in_this_functional": true, "nearest_atoms_Å": {"As": [2.68, 2.68, 2.68, 2.69]}, "guest_off_its_site_Å": 0.01, "largest_move_of_a_host_atom_Å": 0.24, "the_cell's_moment_μB": 1, "moment_on_the_guest_μB": 0.09, "highest_filled_orbital": {"eV": 1.01, "percent_on_the_guest": 13}, "lowest_empty_orbital": {"eV": 1.66, "percent_on_the_guest": 12}}, "0": {"no_atom_moved_in_this_functional": true, "nearest_atoms_Å": {"As": [2.71, 2.74, 2.74, 2.75]}, "guest_off_its_site_Å": 0.08, "largest_move_of_a_host_atom_Å": 0.34, "the_cell's_moment_μB": 0, "highest_filled_orbital": {"eV": 1.19, "percent_on_the_guest": 12}, "lowest_empty_orbital": {"eV": 2.13, "percent_on_the_guest": 8}}}}, "DD-RSH-CAM": {"moments_and_shares": "Hirshfeld's and Voronoi's, in our DFT code", "nearest_atoms_of_the_replaced_atom_Å": {"As": [2.45, 2.45, 2.45, 2.45]}, "by_charge": {"+2": {"nearest_atoms_Å": {"As": [2.59, 2.59, 2.59, 2.6]}, "guest_off_its_site_Å": 0.0, "largest_move_of_a_host_atom_Å": 0.15, "the_cell's_moment_μB": 0, "highest_filled_orbital": {"eV": -0.8, "percent_on_the_guest": 0}, "lowest_empty_orbital": {"eV": 1.65, "percent_on_the_guest": 13}}, "+1": {"no_atom_moved_in_this_functional": true, "nearest_atoms_Å": {"As": [2.67, 2.67, 2.67, 2.68]}, "guest_off_its_site_Å": 0.01, "largest_move_of_a_host_atom_Å": 0.24, "the_cell's_moment_μB": 1, "moment_on_the_guest_μB": 0.1, "highest_filled_orbital": {"eV": 1.03, "percent_on_the_guest": 13}, "lowest_empty_orbital": {"eV": 1.73, "percent_on_the_guest": 12}}, "0": {"no_atom_moved_in_this_functional": true, "nearest_atoms_Å": {"As": [2.71, 2.73, 2.74, 2.74]}, "guest_off_its_site_Å": 0.08, "largest_move_of_a_host_atom_Å": 0.34, "the_cell's_moment_μB": 0, "highest_filled_orbital": {"eV": 1.18, "percent_on_the_guest": 12}, "lowest_empty_orbital": {"eV": 2.16, "percent_on_the_guest": 8}}, "-1": {"nearest_atoms_Å": {"As": [2.64, 2.65, 2.7, 3.14], "Ga": [3.28]}, "guest_off_its_site_Å": 0.97, "largest_move_of_a_host_atom_Å": 0.4, "the_cell's_moment_μB": 1, "moment_on_the_guest_μB": 0.24, "highest_filled_orbital": {"eV": 1.41, "percent_on_the_guest": 20}, "lowest_empty_orbital": {"eV": 2.03, "percent_on_the_guest": 14}}}}}, "structure": {"host": {"relaxed_in": "r²SCAN", "relaxed_by": "our DFT code", "cell": {"a": 5.671}, "sites": [["Ga", "3c", 0, 0.5, 0.5], ["Al", "1a", 0, 0, 0], ["As", "4e", 0.2498, 0.2498, 0.2498]], "starting_structure": "an ordered model of a disordered alloy, made by putting other elements into a structure from the Materials Project or the Crystallography Open Database and relaxing it with the learned potential PET-OMat"}, "defect_in_r²SCAN": {"supercell_vectors_Å": [[-5.671, -5.671, 5.671], [-5.671, 5.671, 5.671], [-5.671, 0.0, -11.342]], "the_16_nearest_atoms_from_the_guest_by_charge_Å": {"+2": [["As", -1.51, -1.5, 1.51], ["As", -1.51, 1.51, -1.51], ["As", 1.52, 1.5, 1.51], ["As", 1.52, -1.5, -1.51], ["Ga", -0.07, -2.86, -2.87], ["Ga", 0.07, -2.86, 2.87], ["Ga", -2.88, -2.86, -0.07], ["Ga", 2.88, -2.86, 0.07], ["Ga", -2.87, 0.07, 2.87], ["Ga", 2.88, 0.07, -2.87], ["Ga", -0.04, 2.88, 2.88], ["Ga", 0.04, 2.88, -2.88], ["Ga", -2.88, 2.88, 0.05], ["Ga", 2.89, 2.88, -0.05], ["Ga", -2.88, -0.06, -2.88], ["Ga", 2.89, -0.06, 2.88]], "+1": [["As", -1.55, -1.56, 1.53], ["As", -1.56, 1.54, -1.54], ["As", 1.53, -1.56, -1.55], ["As", 1.54, 1.56, 1.55], ["Ga", 2.86, 0.03, -2.87], ["Ga", -2.88, 0.03, 2.85], ["Ga", 0.03, -2.87, 2.87], ["Ga", 2.88, -0.03, 2.87], ["Ga", 2.87, -2.88, 0.03], ["Ga", 0.01, 2.87, -2.88], ["Ga", 2.88, 2.89, -0.03], ["Ga", -0.03, 2.89, 2.88], ["Ga", -0.06, -2.88, -2.89], ["Ga", -2.9, 2.88, 0.02], ["Ga", -2.9, -2.88, -0.05], ["Ga", -2.89, -0.03, -2.89]], "0": [["As", -1.58, -1.57, 1.56], ["As", -1.66, 1.56, -1.52], ["As", 1.53, -1.67, -1.55], ["As", 1.51, 1.58, 1.67], ["Ga", 2.81, -0.02, -2.81], ["Ga", 2.81, 2.86, 0.05], ["Ga", -0.06, 2.85, -2.83], ["Ga", 2.82, -0.02, 2.93], ["Ga", 2.84, -2.92, 0.06], ["Ga", -0.09, -2.92, -2.86], ["Ga", -2.95, -0.03, -2.84], ["Ga", -2.92, -0.01, 2.88], ["Ga", -0.04, -2.89, 2.92], ["Ga", -0.08, 2.88, 2.95], ["Ga", -2.96, 2.88, 0.06], ["Ga", -2.94, -2.9, 0.02]]}}}, "notes": {"on all the methods": ["Charges from +2 to −4 were calculated, in a supercell of 48 atoms whose images lie 9.8 Å apart. There, at one mean-value k-point, away from Γ, VASP relaxed 81 defect structures with PBEsol, and then, with r²SCAN, the best at each charge that the defect held. A relaxation stops, often at its first step in the second functional, once it is predicted to gain under 4 meV more in the first or 8 meV in the second (16 after its first step), and that gain is counted. One that runs out of steps may have up to 50 meV left. The size correction (after Kumagai and Oba) uses a static permittivity of 12.6. Of the structures in PBEsol, 44 began from random distortions, at charges of +2, +1, 0, −1 and −2. Where PBEsol left other forms near the best there, the lowest few were relaxed in r²SCAN too. Last, seven in PBEsol began from the best structure of a nearby charge. That stage, with its finds carried to nearby charges, lowered the first supercell's own state by 0.10 eV at −1.", "Only the nearest neighbours are listed, so longer bonds may be left out.", "Every value leaves out spin–orbit coupling, which in r²SCAN narrows the host's gap by 0.10 eV (8%).", "The host was relaxed with its symmetry kept. On a coarser k-mesh that both codes took, VASP's gap with the supercell's PAW files differs from our DFT code's in HSE06 by −0.017 eV (−1.0%), and in DD-RSH-CAM by −0.084 eV (−4.5%). The conduction-band bottom is set by our DFT code's gap, so depths below it from VASP's cells would change by as much against VASP's own.", "DD-RSH-CAM's share of exact exchange comes from the electronic permittivity in r²SCAN, and wasn't made self-consistent. Fitted to the screening in the random-phase approximation on r²SCAN's bands, its inverse range is 1.20 Å⁻¹.", "The search can still miss a lower structure. In 91 settled defects of a random sample, twelve further random starting structures at each charge that they held lowered the least energy at some Fermi level by over 0.1 eV in 11, in r²SCAN's first supercell. The median of those falls was 0.4 eV (17% of the gap), and the largest 1.9 eV. Counting unstable charges too, 27 of 424 states fell by over 0.1 eV. This record's values include no such further random structures.", "At a charge of −1, the stage with random starts replaced the search's earlier state, for a gain of under 0.5 eV. That earlier state didn't go on to any larger supercell or hybrid, where it could be the lower. ", "To scale any error here, 0.1 eV is 6% of this crystal's gap in HSE06. The tests and other runs of ours that the methods' notes cite mostly used earlier builds of the programs."], "on r²SCAN": ["Aligned by the mean electrostatic potential, HSE06's valence-band top lies 0.18 eV below r²SCAN's, and its conduction-band bottom 0.21 eV above r²SCAN's, whose gap is 1.28 eV with the supercell's settings. Unless it is said below, a deep level stays put while those edges move, so its depth changes by that edge's shift.", "With r²SCAN, VASP also relaxed the states that are stable or nearly so in a larger supercell, of 96 atoms whose images lie 13.9 Å apart, and corrected them likewise. That changed their energies by −0.01 eV at +2, −0.04 eV at +1, −0.03 eV at 0 and −0.04 eV at −1. In that cell they and the perfect crystal were last relaxed with four k-points in place of one, which by itself changed their energies by up to 0.05 eV. The results include those changes, while the structures and the relaxation that follows a capture are the first cell's. Any other charge takes the change of the nearest one that was repeated. Counting from the valence-band top, the first cell alone gave (+2/+1) at 0.83 eV; (+1/0) at 1.25 eV.", "No negative state was found to be stable in the gap (though the crossing (0/−1) lies only 0.17 eV inside the conduction band).", "At a charge of +2, it has 4 As at 2.61 Å, where Al had 4 As at 2.45 Å. At a charge of +1, with one unpaired electron and 83% of the atoms' spin on four As and one Sb, it has 4 As at 2.68 Å, where Al had 4 As at 2.45 Å. At a charge of 0, it has 4 As at 2.71 to 2.75 Å, where Al had 4 As at 2.45 Å.", "At a charge of −2 it or the atoms near it can rearrange, but the best such structure that was found misses being stable by 0.36 eV where it comes nearest: it has 4 As at 2.69 to 3.22 Å and 1 Ga at 2.79 Å, where Al had 4 As at 2.45 Å, and lies 0.9 Å off the site, and one As atom has moved 1.1 Å away from the defect's site.", "These energies put the crystal 3 meV per atom above its competing phases of other formulas, which is within the functional's error, so it is taken as level with them, which narrows the chemical potentials' range or fixes them.", "At a charge of +2 the defect can capture an electron from the conduction-band bottom, which frees 0.87 eV. The atoms then move, by 1.7 amu^½ Å in mass-weighted distance, and give 0.18 eV to phonons, so the emission peaks at 0.69 eV. Of that relaxation, 0.02 eV is the correction for the cell's size, mostly for the ions' polarisation beyond it. The motion and its forces are only those within the cell. By the forces that set off that motion, the phonons' mean energy is 24 meV, and so the Huang–Rhys factor is 7.4. That makes the band 0.16 eV wide at half its height in the cold, and 0.24 eV at 300 K. The two states' parabolas cross 0.66 eV up, which is the classical barrier to capture without light. Any error in HSE06's gap passes into these energies. Stiff modes rule the phonons' mean energy, so the Huang–Rhys factor is a lower bound. In our tests of an earlier version of this method in GaN, emission peaks were 0.15 to 0.9 eV too low, or 4 to 26% of its gap.", "With the Fermi level at the valence-band top, the formation energy is 8.14 eV at a charge of −3 and 10.61 eV at −4. By these runs those charges are never stable, and in a larger cell the defect may not keep them.", "The chemical potentials rest on energies at 0 K in r²SCAN, by our DFT code, of the elements, the host and any competing phases, each relaxed within its symmetry and searched for lower magnetic states in small cells. Those phases were picked from lists of known and predicted crystals by earlier calculations and learned potentials' estimates, so one may have been missed. Unmeasured cells that seem to be only the host with a little of the guest weren't counted."], "on HSE06": ["Our DFT code then relaxed the perfect cell and eight of the defect's structures in HSE06, on the same lattice. The perfect cell's atoms hardly moved. The valence-band top and the gap of 1.67 eV are HSE06's by our DFT code for the crystal's own cell, whose atoms were relaxed likewise, but on a k-mesh and with its symmetry kept. That hardly changed the gap.", "At each structure's end our DFT code searched for a lower electronic state, with the net spin free. The atoms were held in that search, so it can miss a state that is lower only once they have moved. For the states that count it found none more than 0.03 eV lower.", "With r²SCAN, VASP also relaxed the states that are stable or nearly so in a larger supercell, of 96 atoms whose images lie 13.9 Å apart, and corrected them likewise. That changed their energies by −0.01 eV at +2, −0.04 eV at +1, −0.03 eV at 0 and −0.04 eV at −1. In that cell they and the perfect crystal were last relaxed with four k-points in place of one, which by itself changed their energies by up to 0.05 eV. HSE06 wasn't run in that cell, and its energies at those charges are given the same changes. Any other charge takes the change of the nearest one that was repeated.", "As the Fermi level rises through the gap, the defect's charge goes from +2 to +1, then 0. (+2/+1) lies 0.92 eV above the valence-band top and 0.75 eV below the conduction-band bottom. (+1/0) lies 1.32 eV above the valence-band top and 0.35 eV below the conduction-band bottom. No negative state was found to be stable in the gap (though the crossing (0/−1) lies only 0.16 eV inside the conduction band).", "Counting from the valence-band top, the study from r²SCAN's energies, in the same gap, has (+2/+1) at 0.80 eV; (+1/0) at 1.26 eV.", "At a charge of +2, it has 4 As at 2.59 Å, where Al had 4 As at 2.45 Å. At a charge of +1, with one unpaired electron and 69% of the atoms' spin on four As and one Sb, it has 4 As at 2.68 Å, where Al had 4 As at 2.45 Å. At a charge of 0, it has 4 As at 2.71 to 2.75 Å, where Al had 4 As at 2.45 Å.", "At a charge of −2 it can rearrange, but the best such structure that was found misses being stable by 0.35 eV where it comes nearest: it has 4 As at 2.67 to 3.17 Å and 1 Ga at 2.79 Å, where Al had 4 As at 2.45 Å, and lies 0.9 Å off the site, and one As atom has moved 1.1 Å away from the defect's site.", "The defect's own relaxation in HSE06 gained 0.01 eV at +2, 0.00 eV at +1, 0.00 eV at 0, 0.01 eV at −1, 0.02 eV at −2, 0.01 eV at −3 and 0.02 eV at −4.", "At a charge of +1 the defect can capture a hole from the valence-band top, which frees 0.92 eV. The atoms then move, by 1.9 amu^½ Å in mass-weighted distance, and give 0.20 eV to phonons, so the emission peaks at 0.72 eV. Of that relaxation, 0.04 eV is the correction for the cell's size, mostly for the ions' polarisation beyond it. The motion and its forces are only those within the cell. By the forces that set off that motion, the phonons' mean energy is 24 meV, and so the Huang–Rhys factor is 8.5. That makes the band 0.17 eV wide at half its height in the cold, and 0.25 eV at 300 K. The two states' parabolas cross 0.63 eV up, which is the classical barrier to capture without light. Any error in HSE06's gap passes into these energies. Stiff modes rule the phonons' mean energy, so the Huang–Rhys factor is a lower bound. This hybrid's light, as it's calculated here, wasn't checked against measurement."], "on DD-RSH-CAM": ["Our DFT code then relaxed the perfect cell and eight of the defect's structures in DD-RSH-CAM, on the same lattice. The perfect cell's atoms moved by up to 0.01 Å, which gained 0.01 eV, and the defect's structures were given the same moves beforehand. The valence-band top and the gap of 1.89 eV are DD-RSH-CAM's by our DFT code for the crystal's own cell, whose atoms were relaxed likewise, but on a k-mesh and with its symmetry kept. That widened the gap by 0.01 eV. DD-RSH-CAM's share of exact exchange falls from 100% at short range to 9% at long range, which is the inverse of the crystal's electronic permittivity, and is half way between at 0.4 Å.", "At each structure's end our DFT code searched for a lower electronic state, with the net spin free. The atoms were held in that search, so it can miss a state that is lower only once they have moved. For the states that count it found none more than 0.03 eV lower.", "With r²SCAN, VASP also relaxed the states that are stable or nearly so in a larger supercell, of 96 atoms whose images lie 13.9 Å apart, and corrected them likewise. That changed their energies by −0.01 eV at +2, −0.04 eV at +1, −0.03 eV at 0 and −0.04 eV at −1. In that cell they and the perfect crystal were last relaxed with four k-points in place of one, which by itself changed their energies by up to 0.05 eV. DD-RSH-CAM wasn't run in that cell, and its energies at those charges are given the same changes. Any other charge takes the change of the nearest one that was repeated.", "As the Fermi level rises through the gap, the defect's charge goes from +2 to +1, then 0, then −1. (+2/+1) lies 0.97 eV above the valence-band top and 0.92 eV below the conduction-band bottom. (+1/0) lies 1.35 eV above the valence-band top and 0.54 eV below the conduction-band bottom. (0/−1) lies 1.82 eV above the valence-band top and 0.07 eV below the conduction-band bottom.", "Counting from the valence-band top, the study from r²SCAN's energies, in HSE06's gap of 1.7 eV, has (+2/+1) at 0.80 eV; (+1/0) at 1.26 eV. That puts (+2/+1) 0.87 eV and (+1/0) 0.41 eV below HSE06's conduction-band bottom.", "At a charge of +2, it has 4 As at 2.59 Å, where Al had 4 As at 2.45 Å. At a charge of +1, with one unpaired electron and 68% of the atoms' spin on four As and one Sb, it has 4 As at 2.67 Å, where Al had 4 As at 2.45 Å. At a charge of 0, it has 4 As at 2.71 to 2.74 Å, where Al had 4 As at 2.45 Å. At a charge of −1, with one unpaired electron and 35% of the atoms' spin on one Sb and one As, it has 4 As at 2.64 to 3.14 Å, where Al had 4 As at 2.45 Å, and lies 1.0 Å off the site.", "At a charge of −2 it can rearrange, but the best such structure that was found misses being stable by 0.02 eV where it comes nearest: it has 4 As at 2.67 to 3.13 Å and 1 Ga at 2.81 Å, where Al had 4 As at 2.45 Å, and lies 0.9 Å off the site, and one As atom has moved 1.1 Å away from the defect's site.", "The defect's own relaxation in DD-RSH-CAM gained 0.00 eV at +2, 0.00 eV at +1, 0.00 eV at 0, 0.02 eV at −1, 0.02 eV at −2, 0.02 eV at −3 and 0.03 eV at −4.", "At a charge of +1 the defect can capture a hole from the valence-band top, which frees 0.97 eV. The atoms then move, by 1.8 amu^½ Å in mass-weighted distance, and give 0.20 eV to phonons, so the emission peaks at 0.77 eV. Of that relaxation, 0.04 eV is the correction for the cell's size, mostly for the ions' polarisation beyond it. The motion and its forces are only those within the cell. By the forces that set off that motion, the phonons' mean energy is 25 meV, and so the Huang–Rhys factor is 8.0. That makes the band 0.16 eV wide at half its height in the cold, and 0.25 eV at 300 K. The two states' parabolas cross 0.75 eV up, which is the classical barrier to capture without light. Any error in DD-RSH-CAM's gap passes into these energies. Stiff modes rule the phonons' mean energy, so the Huang–Rhys factor is a lower bound. This hybrid's light, as it's calculated here, wasn't checked against measurement.", "The level (0/−1) lies so near the conduction-band bottom that the charge −1 may not be stable."]}, "run_times": ["HSE06 single point, with a search for lower states, in our DFT code, 2 runs (48 atoms): 70 to 113 s each on 8 vCPUs (AMD EPYC).", "HSE06 relaxation, with a search for lower states, in our DFT code, 9 runs (48 atoms): 70 to 608 s each on 8 vCPUs (AMD EPYC, Intel Xeon).", "HSE06 band edges of the host in our DFT code (8 atoms): 5 s on 16 vCPUs (AMD EPYC).", "HSE06 relaxation of the host's own cell in our DFT code (8 atoms): 14 s on 8 vCPUs (AMD EPYC).", "HSE06 band edges of the host in our DFT code (8 atoms): 12 s on 8 vCPUs (AMD EPYC).", "DD-RSH-CAM single point, with a search for lower states, in our DFT code, 2 runs (48 atoms): 61 to 141 s each on 8 vCPUs (AMD EPYC).", "DD-RSH-CAM relaxation, with a search for lower states, in our DFT code, 9 runs (48 atoms): 105 to 1,409 s each on 8 vCPUs (AMD EPYC, Intel Xeon).", "DD-RSH-CAM band edges of the host in our DFT code (8 atoms): 8 s on 16 vCPUs (AMD EPYC).", "DD-RSH-CAM relaxation of the host's own cell in our DFT code (8 atoms): 29 s on 8 vCPUs (Intel Xeon).", "DD-RSH-CAM band edges of the host in our DFT code (8 atoms): 76 s on 8 vCPUs (Intel Xeon).", "HSE06 single point of a reference in our DFT code, 2 runs (1 to 2 atoms): 11 to 18 s each on 8 vCPUs (AMD EPYC).", "r²SCAN single point, with a search for lower states, in our DFT code, 4 runs (48 atoms): 27 to 174 s each on 8 vCPUs (AMD EPYC, Intel Xeon).", "r²SCAN single point of a reference in our DFT code, 2 runs (1 to 2 atoms): 2 to 5 s each on 8 vCPUs (AMD EPYC).", "G₀W₀ of the host in our DFT code (8 atoms): 9 s on 16 vCPUs (AMD EPYC).", "G₀W₀ of a doped supercell in our DFT code, 2 runs (48 atoms): 53 to 62 s each on 16 vCPUs (AMD EPYC, Intel Xeon)."]}